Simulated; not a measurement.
{"series": "MoOCl* → MoCl* + O* on Mo(110)", "what_changes": "the layer that covers the face", "about": "These values are gathered from the members' own records, and the series may have further members that aren't given here. A pair of members is compared in the methods that have both. The methods disagree on it if two put it in opposite orders, each by more than any stated margin, and it's otherwise too close to tell if one is within that margin. Signs are counted likewise. A percentage is null where the mean size is within the margin. Agreement between methods doesn't show that they're right.", "quantities": [{"quantity": "the top above the reactants, in eV", "methods_and_checks": ["Plane-wave PAW DFT. rev-vdW-DF2 made the structures and vibrations, from starts that learned potentials proposed, and r²SCAN+rVV10, optB88-vdW and RPBE are single points on those structures. optB88-vdW is close kin to rev-vdW-DF2, so their agreement shows little. RPBE has no dispersion, so it binds large fragments too weakly, to the slab and to each other. A star marks what is adsorbed. Energies are electronic, with no zero-point energy unless they say so. PET-MAD ran with D3 dispersion. A covered cell keeps its whole layer, and no barrier to getting through that is counted. Against 15 barriers of small molecules on Ru, Rh, Ir and NiAl, derived from measurements (three are those of functionals that match molecular beams, one of them RPBE), the mean absolute error was 0.41 eV (46% of the mean size) in rev-vdW-DF2, 0.50 (55%) in r²SCAN+rVV10, 0.35 (39%) in optB88-vdW and 0.16 (18%) in RPBE. On average rev-vdW-DF2 put the 7 from the gas 0.56 eV (77%) too low, the 5 splittings on the surface 0.29 eV (31%) too low and the 3 recombinations 0.28 eV (22%) too high. In rev-vdW-DF2, 29 differences between them of over 0.2 eV (0.87 on average) were 58% off, and 86% had the right sign. So rev-vdW-DF2 missed our pass mark (0.2 eV and 25%, with differences under 50% off and 85% right in sign). RPBE met it. Trends between faces are barely tested. No measured case had a halogen, a precursor or a large ligand, or was on Mo or a silicide. That check is of clean faces. Among spectators only two values were checked, water's binding among O on Ru and CO's barrier to burning among O on Rh (with 0.44 of a layer, against the measured 0.5), and the mean absolute error was 0.18 eV (20% of the mean size) in rev-vdW-DF2, 0.33 (37%) in r²SCAN+rVV10, 0.18 (21%) in optB88-vdW and 0.27 (30%) in RPBE. These are too few for a pass."], "members": [{"member": "none", "rev-vdW-DF2": 0.5, "r²SCAN+rVV10": 0.54, "optB88-vdW": 0.48, "RPBE": 0.47}, {"member": "O*, 12 in the cell, or 10.7 a nm²", "note": "Its own record lists doubts. ", "r²SCAN+rVV10": 1.3, "optB88-vdW": 1.11, "RPBE": 1.08}]}]}